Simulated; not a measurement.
{"series": "Scattering at the faces of Cu (fcc), with a thin quenched layer of SiO2", "what_changes": "the face", "about": "These values are gathered from the members' own records, and the series may have further members that aren't given here. A pair of members is compared in the methods that have both. The methods disagree on it if two put it in opposite orders, each by more than any stated margin, and it's otherwise too close to tell if one is within that margin. Signs are counted likewise. A percentage is null where the mean size is within the margin. Agreement between methods doesn't show that they're right.", "quantities": [{"quantity": "drift_lost", "methods_and_checks": ["Plane-wave PAW DFT in the DFT code gave the probabilities with which the face reflects each Bloch state at the Fermi level of a half-infinite crystal into each other one. Boltzmann's equation then gave what that costs a current along the face, with the crystal's own band velocities and one mean free path for all states. Nothing is fitted. Structures were relaxed in r²SCAN (with rVV10 under a sheet), in cells about 1 nm wide, but for steps and ordered layers. A learned potential first relaxed any defects and roughness, and annealed or melted any cover that was laid at random, which may have ordered. All methods share those structures. Faces and their endings were chosen by their geometry, and not by their energies. drift_lost is 0 for a face that keeps every electron's velocity along it, and 1 for a diffuse one, and it passes 1 where electrons are turned back. One minus it is the specularity that gives a thick film the same resistivity under Fuchs' boundary condition on this crystal's own Fermi surface. That isn't the one that the free-electron formula would fit, nor the share that keeps its wavevector. The added resistivity times the thickness is for one such face on a film that is much thicker than the mean free path, and doesn't depend on that path. Both are means over the current's directions in the face, unless one is named. A point defect's cross-section is the rise in drift_lost over the flat bare face's, times the area for each defect. The atoms are frozen. Left out are roughness on scales beyond the cell, any conduction by surface states or by a covering layer itself, collisions while an electron lingers at the face, and a thin film's own quantised bands. This method missed its lab check. The main method differed from 14 measured rises in resistivity of thin single-crystal films, of 6 elemental metals, by a factor of 1.8 on average (all too low), with a guessed roughness or cover and the other face diffuse. In the one magnet it was over fourfold too low. It differed from 12 measured effects of covering or roughening a face by a factor of 2.0 on average, and on differences between one metal's covers did hardly better than predicting none. Nearly all of those measurements are from one laboratory. No compound has a firm check. Earlier calculations of scattering at faces missed too. For adsorbates in eight small cells, a cutoff of 570 eV, a thicker slab and a denser self-consistent mesh each moved drift_lost by at most 1.5%, four times the summed k-points by at most 3% (but one bare face's by 7%), and a deeper and finer relaxation by at most 6%. Cells 1.5 times as wide moved it by at most 3% for four rough faces and by +13% for an oxidised one, and raised four lone adsorbates' cross-sections by 0 to 23%. A smearing of 0.2 eV can itself change a face's reflections. Quantum wave packets, in tight-binding models fitted to DFT, were run on wide unrelaxed films 4 to 10 nm thick, with a lifetime of 15 fs. Their rise over the bulk's resistivity was the following multiple of this model's for the same finite film: 1.07 to 1.4 for rough Cu(111) and Cu(100), 1.4 to 1.6 for rough Rh(111), 1.6 to 2.4 for rough Mo(100), 0.8 to 0.9 for flat Cu(111), 1.2 to 1.3 for flat Rh(111), and 1.6 to 1.9 for flat Mo(100). On flat Cu(100) they gave a rise of 2 to 4%, where this model gives under 0.5%."], "members": [{"member": "Cu(111)"}, {"member": "Cu(100)", "note": "Its two samples' drift_lost differs by 0.07.", "r²SCAN": 0.503, "PBEsol": 0.504, "LAK": 0.504}, {"member": "Cu(110)", "note": "Its two samples' drift_lost differs by 0.11.", "r²SCAN": 0.357, "PBEsol": 0.354, "LAK": 0.358}]}, {"quantity": "one face's added resistivity times the film's thickness, in µΩ cm nm", "methods_and_checks": ["Plane-wave PAW DFT in the DFT code gave the probabilities with which the face reflects each Bloch state at the Fermi level of a half-infinite crystal into each other one. Boltzmann's equation then gave what that costs a current along the face, with the crystal's own band velocities and one mean free path for all states. Nothing is fitted. Structures were relaxed in r²SCAN (with rVV10 under a sheet), in cells about 1 nm wide, but for steps and ordered layers. A learned potential first relaxed any defects and roughness, and annealed or melted any cover that was laid at random, which may have ordered. All methods share those structures. Faces and their endings were chosen by their geometry, and not by their energies. drift_lost is 0 for a face that keeps every electron's velocity along it, and 1 for a diffuse one, and it passes 1 where electrons are turned back. One minus it is the specularity that gives a thick film the same resistivity under Fuchs' boundary condition on this crystal's own Fermi surface. That isn't the one that the free-electron formula would fit, nor the share that keeps its wavevector. The added resistivity times the thickness is for one such face on a film that is much thicker than the mean free path, and doesn't depend on that path. Both are means over the current's directions in the face, unless one is named. A point defect's cross-section is the rise in drift_lost over the flat bare face's, times the area for each defect. The atoms are frozen. Left out are roughness on scales beyond the cell, any conduction by surface states or by a covering layer itself, collisions while an electron lingers at the face, and a thin film's own quantised bands. This method missed its lab check. The main method differed from 14 measured rises in resistivity of thin single-crystal films, of 6 elemental metals, by a factor of 1.8 on average (all too low), with a guessed roughness or cover and the other face diffuse. In the one magnet it was over fourfold too low. It differed from 12 measured effects of covering or roughening a face by a factor of 2.0 on average, and on differences between one metal's covers did hardly better than predicting none. Nearly all of those measurements are from one laboratory. No compound has a firm check. Earlier calculations of scattering at faces missed too. For adsorbates in eight small cells, a cutoff of 570 eV, a thicker slab and a denser self-consistent mesh each moved drift_lost by at most 1.5%, four times the summed k-points by at most 3% (but one bare face's by 7%), and a deeper and finer relaxation by at most 6%. Cells 1.5 times as wide moved it by at most 3% for four rough faces and by +13% for an oxidised one, and raised four lone adsorbates' cross-sections by 0 to 23%. A smearing of 0.2 eV can itself change a face's reflections. Quantum wave packets, in tight-binding models fitted to DFT, were run on wide unrelaxed films 4 to 10 nm thick, with a lifetime of 15 fs. Their rise over the bulk's resistivity was the following multiple of this model's for the same finite film: 1.07 to 1.4 for rough Cu(111) and Cu(100), 1.4 to 1.6 for rough Rh(111), 1.6 to 2.4 for rough Mo(100), 0.8 to 0.9 for flat Cu(111), 1.2 to 1.3 for flat Rh(111), and 1.6 to 1.9 for flat Mo(100). On flat Cu(100) they gave a rise of 2 to 4%, where this model gives under 0.5%."], "members": [{"member": "Cu(111)"}, {"member": "Cu(100)", "note": "Its two samples' drift_lost differs by 0.07.", "r²SCAN": 5.74, "PBEsol": 5.79, "LAK": 5.75}, {"member": "Cu(110)", "note": "Its two samples' drift_lost differs by 0.11.", "r²SCAN": 4.7, "PBEsol": 4.64, "LAK": 4.72}]}]}